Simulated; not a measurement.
{"formula": "La5Ru2Sb", "space_group": "I4/mcm", "property": "optical response and colour of a metal", "method": {"name": "r²SCAN", "program": "dft", "known_error": "In our tests on 21 metals, its reflectance near 633 nm missed the measured one by 4 percentage points in the median, but by 19 to 28 in copper, TiN and AuAl₂, and in an earlier test by 38 in VN."}, "notes": ["The spectrum is that of independent particles, without local fields or spin–orbit coupling. The free electrons' damping isn't calculated, but taken as 0.1 eV. The transitions between bands are smeared by 0.1 eV, and their lifetimes, which would smooth peaks and dips, are left out.", "A reflectance is a flat surface's at normal incidence, and the colour is that of its mirror reflection in daylight. They and ε are means over polarisations. The film is free-standing and has that mean ε, and the sunlight is AM1.5G. The sphere is far smaller than the wavelength, and a value for a range is a mean over photon energy. The dip is the lowest clear local minimum from 390 to 750 nm, and its place is only rough.", "r²SCAN misplaces the f levels of La, so the transitions from or to them are unreliable.", "The lowest plasmon is taken as the first energy at which ε₁ rises through zero with an ε₂ under 2, or under 5 if that zero is sharp. The strongest peak of energy loss can lie far higher. Over 8 eV ε₁ often grazes zero, so the plasmon can be many eV wide, and another zero could have counted. Its energy hasn't been tested against measurement."], "values": {"unscreened_plasma_energy_of_free_electrons_eV": 2.33, "least_unscreened_plasma_energy_over_polarisations_eV": 2.16, "polarisation_of_plasmon_and_onset": "across c", "lowest_plasmon_eV": 11.89, "interband_onset_eV": null, "reflectance_percent": {"450 nm": 51, "550 nm": 54, "633 nm": 53, "650 nm": 54}, "permittivity_at_633_nm": {"ε1": 2.2, "ε2": 21}, "dip_in_reflectance": {"wavelength_nm": 470, "reflectance_percent": 51}, "interband_ε2": {"0.5 eV": 86, "0.75 eV": 41, "1 eV": 24, "1.25 eV": 27, "1.5 eV": 26, "2 eV": 21, "3 eV": 17, "5 eV": 6.5}, "colour_CIELAB": {"L*": 78, "a*": -1, "b*": 2, "C*": 2}, "sunlight_absorbed_by_an_opaque_piece_percent": 43, "daylight_through_a_10_nm_film_percent": 22, "width_of_hyperbolic_range_eV": 0.0, "absorption_of_a_small_sphere_in_water_um2_per_um3": {"400 to 700 nm": 14, "700 to 1350 nm": 5.1}, "mean_interband_ε2_from_800_to_2500_nm": 36}, "structure": {"cell": {"a": 8.092, "c": 13.993}, "sites": [["La", "4c", 0, 0, 0], ["La", "16l", 0.1598, 0.6598, 0.1317], ["Ru", "8h", 0.3512, 0.8512, 0], ["Sb", "4a", 0, 0, 0.25]], "relaxed_in": "r²SCAN", "starting_structure": "a calculated one from the Alexandria database"}, "ground_state": {"method": "r²SCAN", "program": "dft", "energy_above_hull_meV_per_atom": 49, "magnetic_order": "none"}, "notes_on_the_results": {"notes": ["The free electrons' plasma energy is 2.33 eV (2.4 across c and 2.2 along c). The plasmon is given for light polarised across c, where the crystal conducts best. That polarisation's ε₁ first rises through zero at 1.05 eV, but with an ε₂ of 27 that is too damped to count as a plasmon. The lowest zero that is sharp, or has little loss, is the plasmon at 11.89 eV.", "For light polarised across c, the ε₂ of the transitions between bands is already over 1 at 0.3 eV, the lowest energy that is looked at, so no onset is given. A clear window, in which it stays under 1 just above the plasmon, is looked for only where the plasmon lies under 5 eV.", "At 633 nm, by axis, ε is −0.48 + 19i across c and 7.6 + 23i along c.", "The absorption of a small sphere of it in water has no strong, clear peak between 0.5 and 5 eV, but rises to 81 μm² per μm³ by 5 eV. The sphere's plasmon needs ε₁ near −3.5 and a small ε₂.", "From 2.15 eV to 3.14 eV, ε₁ is negative for one polarisation and positive for another, and that is the widest of several such stretches. But to count as hyperbolic it has to be larger in size than ε₂ in both, and no such range is 0.05 eV wide. Within that stretch it comes nearest at 3.00 eV, where ε is −2.3 + 16i across c and 2.5 + 18i along c."]}, "run_times": {"this_property": ["r²SCAN single point with independent-particle optics (16 atoms, 128 k-points, 368 bands, k·p interpolation between the k-points): 6.0 min on 4 vCPUs (AMD EPYC)."]}}